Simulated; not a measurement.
{"formula": "LiMn(CO3)(SO4)", "space_group": "P2_1", "property": "relaxed structure and formation energy", "method": {"name": "r²SCAN+U (U = 1.7 eV on Mn)", "program": "dft", "known_error": "On oxides and halides with a U in our tests, it missed measured formation enthalpies by 0.03 eV per atom and volumes by 1% on average. Its competing phases and elements may have used any of our builds. Put on one zero, their energies agreed within 0.13 meV per atom in nine of ten, but about one magnetic run in fifty ended in another state."}, "notes": ["The hull is built from a list of measured and predicted phases of these elements, in the same method. Most of those were relaxed by a learned potential and then loosely by DFT, which in a few left the potential's cell as it was.", "The energies of the metals with a U, and of O₂, F₂ and Cl₂, each have a shift that is fitted to measured formation enthalpies.", "A label such as O1 counts that element's sites, in the structure's order.", "Its gap is called direct or indirect in the zone of the magnetic cell, which is twice as large as the crystal's primitive cell and folds its bands.", "In our tests on oxides, the gap in r²SCAN with a U missed measured ones by 0.5 eV on average, and was about as often too wide as too narrow.", "r²SCAN+U can choose the wrong magnetic order, or give one to a crystal that really has none."], "caution": "Some of these results are doubtful; see the notes after them.", "values": {"formation_energy_eV_per_atom": -1.77, "energy_above_hull_meV_per_atom": 63, "band_gap_eV": 1.93, "gap_is_direct": true, "least_direct_gap_eV": 1.93, "density_g_per_cm3": 2.54, "volume_Å3_per_atom": 12.94, "magnetic_order": "antiferromagnetic", "kind_of_order_is_decided_in_this_method": true, "net_moment_μB_per_formula_unit": 0.0, "dimensions_of_bonding": 3, "is_polar": true, "nearest_neighbours_Å": {"C–O": 1.22, "S–O": 1.45, "Li–O": 1.9, "Mn–O": 1.94}, "neighbours": {"Li": "5 O (4 at 1.90 to 2.21 and 1 at 2.57 Å)", "Mn": "6 O at 1.94 to 2.24 Å [MnO₆ octahedron, uneven bonds, angles 67 to 105°]", "C": "3 O (1 at 1.22 and 2 at 1.32 Å)", "S": "4 O at 1.45 to 1.50 Å", "O1 and O7": "1 C at 1.32 Å, 1 Mn at 1.94 Å and 1 Li at 2.05 to 2.06 Å", "O2": "1 S at 1.49 Å, 1 Mn at 1.98 Å (S–O–Mn 142°) and 1 Li at 2.57 Å", "O3": "1 S at 1.47 Å, 1 Li at 2.21 Å and 1 Mn at 2.24 Å", "O4 and O6": "1 S at 1.45 to 1.50 Å and 1 Mn at 1.96 to 2.15 Å (S–O–Mn 133 to 140°)", "O5": "1 C at 1.22 Å and 1 Li at 1.90 Å"}, "shortest_distances_of_other_pairs_Å": {"Mn–C": 2.36, "Li–C": 2.83, "Li–Mn": 2.91}, "lowest_mixture_of_other_formulas": [{"formula": "Li2Mn(SO4)2", "space_group": "P2_1/c", "share_of_atoms": 0.591, "formation_energy_eV_per_atom": -2.003}, {"formula": "CO2", "space_group": "Pa-3", "share_of_atoms": 0.273, "formation_energy_eV_per_atom": -1.463, "structure_is_from": "the Materials Project"}, {"formula": "MnO2", "space_group": "P4_2/mnm", "share_of_atoms": 0.136, "formation_energy_eV_per_atom": -1.836, "structure_is_from": "the Materials Project"}], "energy_above_that_mixture_meV_per_atom": 63}, "structure": {"cell": {"a": 4.99, "b": 6.721, "c": 8.513, "beta": 94.2}, "sites": [["Li", "2a", 0.2038, 0, 0.3166], ["Mn", "2a", 0.2306, 0.2737, 0.8436], ["C", "2a", 0.295, 0.2675, 0.5715], ["S", "2a", 0.2531, 0.777, 0.9145], ["O", "2a", 0.0592, 0.2802, 0.6317], ["O", "2a", 0.1243, 0.7878, 0.0667], ["O", "2a", 0.1586, 0.6014, 0.8247], ["O", "2a", 0.2022, 0.9559, 0.8216], ["O", "2a", 0.3295, 0.2253, 0.4352], ["O", "2a", 0.4507, 0.2551, 0.0428], ["O", "2a", 0.488, 0.2965, 0.6838]], "relaxed_in": "r²SCAN+U (U = 1.7 eV on Mn)", "before_relaxation": {"source": "a calculated one from the Materials Project", "space_group": "P2_1", "cell": {"a": 5.089, "b": 6.805, "c": 8.707, "beta": 94.74}, "sites": [["Li", "2a", 0.2112, 0, 0.3162], ["Mn", "2a", 0.2268, 0.2761, 0.846], ["C", "2a", 0.2806, 0.272, 0.5728], ["S", "2a", 0.2525, 0.78, 0.917], ["O", "2a", 0.0496, 0.2825, 0.6334], ["O", "2a", 0.1279, 0.7907, 0.0672], ["O", "2a", 0.1589, 0.6049, 0.8284], ["O", "2a", 0.2009, 0.9574, 0.825], ["O", "2a", 0.3093, 0.2316, 0.4373], ["O", "2a", 0.4546, 0.2588, 0.0411], ["O", "2a", 0.4762, 0.3012, 0.6814]]}}, "notes_on_the_results": {"notes": ["DFT reaches this structure both by itself and after a learned potential has taken the relaxation's first steps. No distortion of lower symmetry was looked for, except any that an order of spins or orbitals brings, so the crystal may be unstable against one.", "Through its 5 O, Li shares a face with 1 Mn, and corners with 1 Mn, 3 C and 2 S. Through its 6 O, Mn shares a face with 1 Li, an edge with 1 C, and corners with 1 Li and 4 S. Through its 3 O, C shares an edge with 1 Mn, and corners with 3 Li. Through its 4 O, S shares corners with 2 Li and 4 Mn.", "The formation energy is relative to bcc Li, Mn's fitted energy, graphite, orthorhombic S₈ and O₂'s fitted energy.", "No other structure of this formula was found to lie lower.", "Occupations of the d shells' natural orbitals, out of 1 for each spin, with U = 1.7 eV on Mn: Mn, majority 1.00 × 2, 0.99 × 2, 0.53 and minority 0.22, 0.12, 0.06 × 2, 0.05.", "The electrons with a U may settle in several states, and this is the lowest that a search found in this cell."]}, "run_times": {"relaxation_and_ground_state": ["The learned potential PET-OMat, first guess at the structure, which DFT may not use (22 atoms): 12 s on 4 vCPUs (AMD EPYC).", "r²SCAN+U single point, 7 runs (22 atoms, spin-polarised): from 23 s (24 k-points, light settings) to 49 s (36 k-points) on 4 vCPUs (Intel Xeon), summing to 4.0 min.", "r²SCAN+U single point, 14 runs (spin-polarised): from 5 s (22 atoms, 24 k-points, light settings) to 46 s (22 atoms, 144 k-points) on 16 vCPUs, summing to 5.2 min.", "r²SCAN+U search for the lowest filling of the orbitals, 2 runs (22 atoms, 12 k-points, spin-polarised, light settings): 74 to 75 s each on 4 vCPUs (Intel Xeon).", "r²SCAN+U search for the lowest filling of the orbitals (44 atoms, 9 k-points, spin-polarised, light settings): 26 s on 16 vCPUs (Intel Xeon).", "r²SCAN+U relaxation, 2 runs (22 atoms, spin-polarised): 19 s (36 k-points, 11 steps) and 28 s (24 k-points, 7 steps) on 16 vCPUs.", "r²SCAN+U single point with band energies, 2 runs (44 atoms, 72 k-points, spin-polarised): 46 s (bands at 22 k-points) and 3.7 min (bands at 53 k-points) on 16 vCPUs.", "Together these used 3.3 vCPU-hours."]}}